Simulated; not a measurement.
{"material": "amorphous SiO₂/largely crystalline HfO₂ with an oxide layer of 75% Ag and 25% Sr", "family": "dipole layers between amorphous silica and largely crystalline hafnia", "design": {"dopant": "Ag", "codopant": "Sr", "share": 25}, "added_cations_1e14_per_cm2": {"Ag": 5.44, "Sr": 1.81}, "method": "Learned potentials made this structure. NEP89 quenched the two films, and PET-MAD relaxed them, and then, with every mass set to 25 u, melted the middle of the stack at 5000 K, held it at 3200 K for 4.5 ps, cooled it to 1400 K in 9 ps and then to 100 K, and relaxed it. r²SCAN at 500 eV (PAW, Γ point, dipole correction) then relaxed it for up to 12 steps, towards 0.12 eV/Å. Atoms tagged 0 stayed where the potentials put them, and those tagged 2 moved as one body. The undoped stacks' and crystalline oxides' values were calculated beforehand in the DFT code, with the same PAW files. A threshold shift is the vacuum step of a blank, which is the same stack with a layer of HfO₂, less this stack's.", "check_against_measurements": "This method missed its check: for six elements, differences between mean shifts were 0.32 V off, where 0.25 was allowed and predicting no change gives 0.44. That supports a large change's direction, and not its size. The other quantities are unchecked. No measured shift was compared for Ag. Measured with Sr alone, in other stacks: the most negative of five caps of unknown dose (Kirsch et al., Applied Physics Letters, 2008), whose shifts were 0.25 to 0.6 V in size (Sivasubramani et al., VLSI Symposium 2007).", "limits": "There is no silicon channel, gate metal or fixed charge, and the layer was put at the interface by hand. The potentials have no explicit long-range electrostatics. PET-MAD's energies favour large dipoles more than r²SCAN's do, so it probably exaggerates differences between layers. The slab's free faces can set its gap. The melt's height is fixed by an assumed volume for each oxide, which the added thickness mostly repeats.", "note": "This is one small glass. Its step scatters from glass to glass by 0.6 to 1.2 V, depending on the layer, so only the mean of many is a prediction. A state's shares are as the DFT code divides it among the atoms, and another division would give other shares.", "zero_of_the_shifts": "The blank only adds HfO₂ to HfO₂, which should shift nothing, yet its vacuum step lies 0.26 ± 0.05 V from that of the stack with no layer, for an unknown cause. So the zero of these shifts is unsure by about that much, and those from the blank were mostly more negative than the measured ones.", "threshold_shift_of_all_cells_V": {"mean": -1.051, "standard_error": 0.075, "cells": 123, "mean_from_the_stack_with_no_layer": -0.787}, "r2SCAN": {"vacuum_step_hafnia_less_silica_eV": -0.149, "slab_gap_eV": 1.402, "highest_filled_state_shares": {"O": 0.46, "Si": 0.01, "Hf": 0.03, "Sr": 0.01, "Ag": 0.49}, "lowest_empty_state_shares": {"O": 0.31, "Si": 0.03, "Hf": 0.01, "Sr": 0.0, "Ag": 0.65}, "threshold_shift_V": -1.673, "largest_force_left_eV_per_angstrom": 0.953, "dopants": {"Ag": {"effective_coordination_number": 2.68, "oxygen_bond_angstrom": 2.191, "share_of_its_oxygens_on_Si": 0.67, "share_of_its_oxygens_on_Hf": 0.4}, "Sr": {"effective_coordination_number": 4.43, "oxygen_bond_angstrom": 2.525, "share_of_its_oxygens_on_Si": 0.7, "share_of_its_oxygens_on_Hf": 0.3}}, "Si_O_Si_bridges": 42, "oxygens_on_one_Si": 11, "O_O_bonds": 0}, "structure_from_the_learned_potentials": {"cell_angstrom": [10.5, 10.5, 29.0], "elements": "O O Si O O O O O O Si Si Si Si O O Si O Si O O O Si Si O O Si O O Si O O O O Si O Si Si O O Si O O O O O O O O Si O O O Si O O O O Si Si Si Si O Si Si O O O O O Si O O Hf O O Hf O Hf Hf O O O Hf Hf O O Hf O Hf O Hf O O O Hf O Hf O O O O O Hf O O O O O O O O O O O O O O O O Hf O O Hf Hf O O O Hf O O Hf Hf O O O Hf O O Hf Hf O Hf Hf Hf Sr Ag Ag O O O Ag O Ag O Ag Ag Sr", "tags": "1100100101001000111011101110101010011110011010010110010101100001001110102121212121212111222222121111122122221112111121111112112222112222122121221111111111111", "positions_angstrom": [[1.612, 3.431, 14.297], [4.455, 8.57, 10.12], [0.344, 5.976, 6.403], [9.718, 9.804, 5.591], [5.94, 4.184, 13.131], [4.152, 6.838, 8.09], [7.251, 0.693, 5.476], [8.396, 4.138, 14.97], [0.529, 8.757, 7.71], [6.686, 0.524, 11.42], [0.458, 9.596, 9.082], [3.5, 6.407, 6.663], [9.17, 4.383, 10.503], [6.832, 5.11, 6.953], [0.654, 3.058, 8.134], [5.507, 4.121, 6.821], [6.813, 0.063, 9.896], [9.359, 9.702, 11.561], [8.262, 5.283, 9.444], [6.113, 8.684, 8.095], [8.187, 4.298, 11.803], [4.979, 3.969, 9.881], [8.478, 5.607, 15.59], [4.323, 5.068, 6.206], [0.258, 10.345, 12.08], [1.679, 0.637, 11.881], [6.345, 1.66, 14.236], [5.189, 3.599, 8.329], [0.401, 2.09, 9.454], [5.562, 2.706, 5.949], [9.56, 2.812, 10.119], [8.28, 10.356, 7.679], [5.563, 10.052, 12.079], [6.818, 10.139, 8.362], [4.544, 0.043, 5.559], [5.594, 2.575, 13.165], [7.939, 7.644, 13.438], [3.823, 8.385, 12.81], [9.51, 9.472, 9.956], [5.759, 1.071, 6.113], [3.595, 9.379, 7.71], [3.086, 0.03, 11.393], [3.718, 3.458, 10.581], [9.48, 6.137, 7.332], [6.96, 6.604, 12.559], [8.721, 3.647, 7.683], [3.735, 7.748, 5.701], [1.54, 8.919, 10.036], [0.486, 8.895, 6.076], [5.924, 5.003, 10.631], [8.952, 8.332, 12.323], [1.92, 6.02, 6.88], [4.563, 8.34, 8.514], [6.109, 2.049, 11.631], [1.916, 9.595, 5.631], [0.013, 5.161, 10.92], [0.292, 7.362, 5.506], [4.156, 9.309, 11.553], [2.675, 2.232, 14.325], [8.717, 0.44, 6.207], [3.476, 9.358, 6.081], [0.119, 4.393, 5.924], [10.071, 3.192, 6.918], [6.78, 5.078, 12.083], [9.642, 1.796, 6.206], [0.574, 0.648, 8.706], [1.866, 1.103, 13.417], [1.324, 1.877, 10.806], [3.998, 2.512, 13.386], [8.234, 5.179, 7.82], [8.209, 0.33, 11.986], [5.866, 0.78, 7.709], [6.649, 5.869, 21.998], [7.094, 5.98, 16.376], [4.9, 6.982, 21.707], [6.474, 6.904, 18.052], [6.647, 4.496, 23.47], [4.915, 4.168, 19.343], [1.401, 3.205, 23.098], [8.223, 0.194, 17.923], [3.15, 4.496, 23.469], [6.569, 0.351, 19.911], [8.4, 8.455, 23.094], [3.126, 1.598, 17.852], [1.402, 9.71, 21.511], [10.15, 0.341, 19.756], [8.436, 4.051, 19.476], [7.176, 8.766, 14.301], [3.148, 5.869, 21.995], [3.149, 9.746, 23.47], [10.15, 0.622, 21.994], [10.15, 4.498, 23.471], [3.15, 2.055, 23.524], [6.65, 7.305, 23.523], [1.422, 9.533, 19.376], [1.401, 4.46, 21.514], [10.316, 6.905, 18.214], [10.014, 5.579, 19.739], [6.567, 8.36, 19.567], [5.09, 2.853, 17.725], [8.432, 7.759, 17.982], [8.398, 4.46, 21.515], [8.4, 3.205, 23.097], [9.692, 5.726, 16.68], [10.15, 2.057, 23.522], [3.149, 7.305, 23.52], [4.9, 1.734, 21.707], [10.15, 7.308, 23.522], [9.855, 1.19, 15.995], [1.473, 0.314, 17.838], [10.213, 8.353, 19.679], [8.398, 9.71, 21.51], [10.179, 3.035, 19.618], [6.642, 3.022, 19.792], [1.478, 8.053, 17.838], [4.965, 0.331, 17.768], [8.399, 6.984, 21.706], [3.187, 0.38, 19.769], [6.829, 5.566, 19.601], [6.664, 1.58, 18.319], [1.549, 5.555, 17.978], [8.324, 2.804, 17.878], [10.159, 1.523, 17.911], [6.649, 0.619, 21.997], [1.349, 2.8, 17.719], [3.17, 5.564, 19.928], [10.149, 9.748, 23.463], [1.401, 8.455, 23.094], [4.899, 9.707, 21.513], [1.401, 1.737, 21.707], [8.404, 9.346, 19.395], [1.424, 4.085, 19.368], [4.901, 4.458, 21.512], [6.65, 2.055, 23.523], [6.65, 9.746, 23.469], [4.9, 8.453, 23.096], [3.194, 3.042, 19.411], [8.399, 1.736, 21.706], [3.149, 0.619, 21.998], [3.158, 6.877, 18.352], [1.399, 6.985, 21.705], [4.862, 9.516, 19.345], [10.149, 5.87, 21.998], [4.901, 3.204, 23.096], [9.711, 2.429, 14.023], [8.547, 10.091, 15.412], [6.432, 3.404, 15.934], [4.789, 8.096, 17.711], [3.183, 1.611, 15.742], [8.823, 6.707, 14.415], [2.953, 6.564, 12.114], [4.772, 5.603, 17.944], [1.082, 4.587, 15.958], [3.174, 8.325, 19.736], [1.913, 4.312, 10.997], [0.783, 7.052, 10.477], [5.143, 10.0, 14.721]]}, "structure_after_r2SCAN": {"cell_angstrom": [10.5, 10.5, 29.0], "elements": "O O Si O O O O O O Si Si Si Si O O Si O Si O O O Si Si O O Si O O Si O O O O Si O Si Si O O Si O O O O O O O O Si O O O Si O O O O Si Si Si Si O Si Si O O O O O Si O O Hf O O Hf O Hf Hf O O O Hf Hf O O Hf O Hf O Hf O O O Hf O Hf O O O O O Hf O O O O O O O O O O O O O O O O Hf O O Hf Hf O O O Hf O O Hf Hf O O O Hf O O Hf Hf O Hf Hf Hf Sr Ag Ag O O O Ag O Ag O Ag Ag Sr", "tags": "1100100101001000111011101110101010011110011010010110010101100001001110102121212121212111222222121111122122221112111121111112112222112222122121221111111111111", "positions_angstrom": [[1.669, 3.586, 13.839], [4.439, 8.508, 10.124], [0.344, 5.976, 6.403], [9.718, 9.804, 5.591], [5.992, 4.119, 13.028], [4.152, 6.838, 8.09], [7.251, 0.693, 5.476], [8.519, 4.148, 14.618], [0.529, 8.757, 7.71], [6.688, 0.424, 11.41], [0.458, 9.596, 9.082], [3.5, 6.407, 6.663], [9.221, 4.367, 10.41], [6.832, 5.11, 6.953], [0.654, 3.058, 8.134], [5.507, 4.121, 6.821], [6.839, -0.032, 9.898], [9.388, 9.655, 11.513], [8.237, 5.282, 9.428], [6.113, 8.684, 8.095], [8.247, 4.236, 11.718], [4.802, 4.291, 9.745], [8.518, 5.521, 15.392], [4.323, 5.068, 6.206], [0.265, 10.377, 11.974], [1.708, 0.622, 11.751], [6.202, 1.624, 14.129], [5.189, 3.599, 8.329], [0.448, 2.103, 9.44], [5.562, 2.706, 5.949], [9.583, 2.756, 10.119], [8.28, 10.356, 7.679], [5.574, 9.95, 12.069], [6.818, 10.139, 8.362], [4.544, 0.043, 5.559], [5.583, 2.519, 12.976], [8.124, 7.571, 13.425], [3.758, 8.374, 12.847], [9.504, 9.43, 9.911], [5.759, 1.071, 6.113], [3.595, 9.379, 7.71], [3.13, -0.003, 11.359], [3.324, 4.229, 10.176], [9.48, 6.137, 7.332], [7.146, 6.51, 12.583], [8.721, 3.647, 7.683], [3.735, 7.748, 5.701], [1.55, 8.94, 10.037], [0.486, 8.895, 6.076], [5.928, 5.016, 10.615], [9.092, 8.266, 12.279], [1.92, 6.02, 6.88], [4.563, 8.34, 8.514], [6.161, 1.961, 11.522], [1.916, 9.595, 5.631], [0.099, 5.107, 10.652], [0.292, 7.362, 5.506], [4.148, 9.236, 11.564], [2.722, 2.328, 13.95], [8.717, 0.44, 6.207], [3.476, 9.358, 6.081], [0.119, 4.393, 5.924], [10.071, 3.192, 6.918], [6.854, 5.035, 12.015], [9.642, 1.796, 6.206], [0.574, 0.648, 8.706], [1.823, 1.163, 13.265], [1.435, 1.908, 10.732], [3.964, 2.571, 12.912], [8.234, 5.179, 7.82], [8.217, 0.245, 11.974], [5.866, 0.78, 7.709], [6.725, 6.166, 21.354], [7.02, 6.064, 15.799], [4.976, 7.28, 21.063], [6.517, 7.162, 17.412], [6.724, 4.793, 22.826], [4.99, 4.466, 18.756], [1.478, 3.502, 22.454], [8.226, 0.408, 17.298], [3.227, 4.794, 22.825], [6.641, 0.636, 19.284], [8.477, 8.753, 22.45], [3.194, 1.912, 17.41], [1.479, 10.008, 20.867], [10.193, 0.606, 19.111], [8.572, 4.419, 18.697], [7.304, 8.673, 14.245], [3.225, 6.166, 21.351], [3.226, 10.043, 22.826], [10.226, 0.92, 21.35], [10.226, 4.796, 22.826], [3.227, 2.352, 22.88], [6.727, 7.602, 22.879], [1.47, 9.793, 18.752], [1.478, 4.757, 20.87], [10.324, 7.192, 17.622], [10.249, 5.917, 19.193], [6.613, 8.63, 18.903], [5.056, 3.086, 17.228], [8.483, 8.03, 17.298], [8.475, 4.758, 20.871], [8.477, 3.502, 22.453], [9.299, 5.458, 16.87], [10.226, 2.354, 22.878], [3.226, 7.602, 22.876], [4.976, 2.031, 21.063], [10.226, 7.605, 22.878], [10.002, 1.332, 15.457], [1.562, 0.596, 17.277], [10.251, 8.61, 19.047], [8.475, 10.007, 20.866], [10.249, 3.362, 18.998], [6.757, 3.377, 19.095], [1.492, 8.338, 17.202], [5.059, 0.568, 17.154], [8.476, 7.282, 21.062], [3.282, 0.671, 19.166], [6.864, 5.895, 18.981], [6.741, 1.864, 17.708], [1.587, 5.867, 17.196], [8.426, 2.959, 17.277], [10.256, 1.804, 17.33], [6.726, 0.917, 21.353], [1.434, 3.107, 17.133], [3.15, 5.912, 19.253], [10.226, 10.046, 22.819], [1.478, 8.753, 22.45], [4.976, 10.004, 20.869], [1.478, 2.034, 21.063], [8.44, 9.621, 18.774], [1.467, 4.431, 18.751], [4.977, 4.755, 20.868], [6.727, 2.352, 22.879], [6.727, 10.044, 22.825], [4.977, 8.75, 22.452], [3.226, 3.381, 18.909], [8.476, 2.033, 21.062], [3.226, 0.917, 21.354], [3.207, 7.188, 17.676], [1.476, 7.282, 21.061], [4.942, 9.8, 18.73], [10.225, 6.168, 21.354], [4.977, 3.501, 22.452], [9.642, 2.434, 13.481], [8.75, 10.13, 15.039], [6.29, 3.735, 15.482], [4.853, 8.381, 16.981], [3.288, 1.882, 15.356], [9.142, 6.714, 14.405], [2.368, 6.759, 13.08], [4.803, 5.884, 17.333], [1.642, 4.948, 15.347], [3.251, 8.628, 19.049], [1.889, 4.384, 11.82], [0.883, 7.02, 10.477], [5.223, 9.911, 14.784]]}, "run_times": ["melt and quench of 2 cells with the learned potential PET-MAD, 64 runs (157 atoms): 2,708 to 5,599 s each on 4 vCPUs (AMD EPYC, Intel Xeon).", "r²SCAN relaxation, 125 runs (157 atoms): 108 to 845 s each on 16 vCPUs (AMD EPYC, Intel Xeon).", "HSE06 single point, 4 runs (157 atoms): 424 to 968 s each on 16 vCPUs (AMD EPYC, Intel Xeon)."]}